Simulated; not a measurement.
{"material": "Hf₅Sn₃ on 4H-SiC(000-1)", "family": "contacts to silicon carbide", "design": {"semiconductor": "4H-SiC", "face": "(000-1)", "contact": "Hf5Sn3"}, "name": "Hf₅Sn₃ on 4H-SiC(000-1)", "semiconductor": "4H-SiC", "semiconductor_face": "(000-1)", "contact": "Hf5Sn3", "contact_structure": "relaxed from COD 1523285", "contact_space_group": "P6_3/mcm", "spin": "none, so any magnetic order is left out", "terminating_element": null, "segregated_element": null, "method": "Periodic cells of alternating semiconductor and contact, each with two interfaces and its own orientation of the contact, which takes the strain. The learned potential PET-MAD chose each cell's endings and arrangement. Our DFT code then relaxed all but the semiconductor's middle in r²SCAN (PAW, 480 eV). A barrier joins r²SCAN's Fermi level to the bulk's HSE06 band edges through the electrostatic potential in that middle, with spin–orbit coupling in the valence edge. It is the named face's, and the interface energy is the mean of that face's and the opposite one's. The interface energy is against the bulk semiconductor and the strained contact, whose strain energy is the learned potential's, at the chemical potentials given, which are in the middle of any range that is left free, and against the pure element for any added atoms. That with no reservoir has each cell at the potentials that favour it least, of those that the two crystals allow. A relaxation has settled once its forces are under 0.12 eV/Å and the next step promises under 0.03 eV, or once they are under 0.35 eV/Å and two steps have gained under 0.03 eV.", "check_against_measurements": {"summary": "This method failed its comparison with measurements on such contacts. Against 8 published barriers of cleanly laid or reacted contacts on bare 6H-SiC, it was 0.39 eV off (root mean square), and 0.18 eV too high on average. Seven more, on oxygen-covered 3C-SiC, were 0.71 eV too low. Over all 15, the difference between two contacts was 0.51 eV off, which is worse than the 0.41 eV of predicting none, and had the right sign in only 12 of 23 pairs that differ by 0.2 eV or more. Most compounds, and interface energies, are unchecked. The calculated gaps are 0.11 to 0.14 eV under the measured ones in Hara's thesis (Kyoto University). So these values are this method's, and aren't known to be a real contact's.", "properties": {}}, "notes": ["with one cell, the barrier is that of the arrangement found, and another search could give a different one", "on this polar face the barrier is rough, as the potential's slope in the semiconductor's middle is followed in a straight line to the face", "every interface is clean and at 0 K; the search lets the outer 3 to 4 Å of each crystal mix, which for a reactive metal can take up most or all of the contact, as that may be only 11 Å thick", "the search is short and can miss the lowest arrangement, and the barriers have no image lowering or band bending", "the k-mesh is shifted to leave out the zone's centre, so states at a band's very edge aren't sampled; a negative barrier means that the Fermi level lies in the band, and its size is rough", "VASP supplied the band edges' small steps from the k-mesh to the true extrema, and the spin–orbit shift", "the search could add or remove outer atoms, so the element that meets the contact needn't be the one that usually ends this face"], "electron_barrier_eV": 1.37, "hole_barrier_eV": 1.76, "hse06_band_gap_eV": 3.14, "interface_energy_J_per_m2": 1.58, "interface_energy_with_no_reservoir_J_per_m2": 1.65, "values_are": "means over the cells", "cells_without_a_result": 0, "barrier_standard_error_eV": 0.27, "barrier_standard_error_is": "from the 0.27 eV by which such a contact's cells usually scatter", "chemical_potentials_against_the_elements_eV": {"Si": -0.36, "C": -0.36, "Hf": -0.38, "Sn": -0.64}, "cells": [{"contact_face": "(0001)", "contact_strains_percent": [-3.2, -3.2], "area_angstrom2": 57.4, "formula": "C63Hf23Si63Sn13", "electron_barrier_eV": 1.37, "hole_barrier_eV": 1.76, "interface_energy_J_per_m2": 1.58, "rough_electron_barrier_at_the_opposite_face_eV": 0.93, "k_mesh": [4, 4, 1], "largest_force_eV_per_angstrom": 0.094, "relaxation_settled": true, "thickest_mixed_layer_angstrom": 0.0, "contact_atoms": 36, "contact_atoms_over_3.6_angstrom_from_the_semiconductors": 22, "structure_from_the_learned_potential": {"lattice_angstrom": [[6.152, 5.327, 0.0], [-7.689, 2.664, 0.0], [1.548, 1.112, 35.967]], "species": ["Hf", "Hf", "Hf", "Sn", "Sn", "Sn", "Hf", "Sn", "Sn", "Hf", "Hf", "Hf", "Hf", "Si", "Si", "Si", "Si", "Si", "Si", "Si", "C", "C", "C", "C", "C", "C", "C", "Si", "Si", "Si", "Si", "Si", "Si", "Si", "C", "C", "C", "C", "C", "C", "C", "Si", "Si", "Si", "Si", "Si", "Si", "Si", "C", "C", "C", "C", "C", "C", "C", "Si", "Si", "Si", "Si", "Si", "Si", "Si", "C", "C", "C", "C", "C", "C", "C", "Si", "Si", "Si", "Si", "Si", "Si", "Si", "C", "C", "C", "C", "C", "C", "C", "Si", "Si", "Si", "Si", "Si", "Si", "Si", "C", "C", "C", "C", "C", "C", "C", "Si", "Si", "Si", "Si", "Si", "Si", "Si", "C", "C", "C", "C", "C", "C", "C", "Si", "Si", "Si", "Si", "Si", "Si", "Si", "C", "C", "C", "C", "C", "C", "C", "Si", "Si", "Si", "Si", "Si", "Si", "Si", "C", "C", "C", "C", "C", "C", "C", "Hf", "Hf", "Hf", "Hf", "Hf", "Sn", "Sn", "Sn", "Hf", "Sn", "Sn", "Hf", "Hf", "Hf", "Hf", "Hf", "Sn", "Sn", "Sn", "Hf", "Hf", "Hf", "Hf"], "cartesian_positions_angstrom": [[-1.428, 4.013, -15.522], [1.733, 4.581, -15.357], [-0.35, 7.117, -15.23], [-3.076, 6.357, -15.209], [-3.654, 1.965, -15.153], [0.544, 1.991, -15.063], [-1.47, 0.846, -13.145], [-2.902, 3.506, -12.816], [3.006, 3.743, -12.758], [0.058, 3.534, -12.539], [-6.027, 3.594, -12.522], [1.541, 6.318, -12.478], [-1.617, 6.143, -12.494], [-0.038, 0.037, -10.445], [-0.001, 5.329, -10.39], [-1.556, 2.638, -10.39], [3.119, 5.328, -10.38], [1.562, 2.681, -10.355], [-4.602, 2.679, -10.338], [-3.091, 5.307, -10.34], [-1.542, 6.233, -9.812], [-0.01, 3.55, -9.802], [1.549, 6.207, -9.799], [-6.166, 3.554, -9.791], [-1.535, 0.894, -9.734], [3.086, 3.559, -9.715], [-3.069, 3.544, -9.716], [-1.542, 6.223, -7.891], [-0.004, 3.553, -7.881], [-6.154, 3.555, -7.878], [1.546, 6.215, -7.88], [-1.535, 0.89, -7.849], [3.08, 3.556, -7.841], [-3.072, 3.551, -7.841], [0.002, 7.104, -7.28], [0.003, 1.783, -7.26], [-1.532, 4.449, -7.263], [1.53, 4.444, -7.263], [4.623, 4.442, -7.248], [-4.62, 4.437, -7.251], [-3.077, 1.77, -7.247], [0.002, 1.78, -5.351], [1.535, 4.443, -5.353], [-4.616, 4.44, -5.348], [4.619, 4.44, -5.346], [-3.078, 1.775, -5.346], [-1.534, 4.444, -5.353], [-0.001, 7.105, -5.361], [-6.153, 3.551, -4.728], [3.075, 3.554, -4.728], [-3.074, 3.554, -4.728], [-1.534, 6.216, -4.726], [-1.536, 0.89, -4.726], [0.0, 3.554, -4.726], [1.534, 6.217, -4.727], [-6.152, 3.552, -2.832], [3.076, 3.552, -2.832], [-3.076, 3.552, -2.832], [-1.538, 6.215, -2.832], [-1.538, 0.888, -2.832], [0.0, 3.552, -2.832], [1.538, 6.215, -2.832], [-4.614, 2.664, -2.209], [-3.076, 5.327, -2.209], [-1.538, 2.664, -2.209], [0.0, 5.327, -2.209], [0.0, 0.0, -2.209], [1.538, 2.664, -2.209], [3.076, 5.327, -2.209], [-4.614, 2.664, -0.315], [-3.076, 5.327, -0.315], [-1.538, 2.664, -0.315], [0.0, 5.327, -0.315], [0.0, 0.0, -0.315], [1.538, 2.664, -0.315], [3.076, 5.327, -0.315], [-6.152, 3.552, 0.315], [3.076, 3.552, 0.315], [-3.076, 3.552, 0.315], [-1.538, 6.215, 0.315], [-1.538, 0.888, 0.315], [0.0, 3.552, 0.315], [1.538, 6.215, 0.315], [-6.152, 3.552, 2.203], [3.076, 3.552, 2.203], [-3.076, 3.552, 2.203], [-1.538, 6.215, 2.203], [-1.538, 0.888, 2.203], [0.0, 3.552, 2.203], [1.538, 6.215, 2.203], [0.0, 1.776, 2.826], [1.538, 4.44, 2.826], [-4.614, 4.44, 2.826], [4.614, 4.44, 2.826], [-3.076, 1.776, 2.826], [-1.538, 4.44, 2.826], [0.0, 7.103, 2.826], [0.004, 1.774, 4.718], [1.537, 4.442, 4.721], [-4.612, 4.439, 4.724], [4.612, 4.437, 4.717], [-3.078, 1.777, 4.722], [-1.538, 4.434, 4.72], [-0.001, 7.106, 4.718], [-6.149, 3.553, 5.361], [3.071, 3.552, 5.357], [-3.075, 3.55, 5.365], [-1.538, 6.211, 5.344], [-1.536, 0.886, 5.344], [0.003, 3.549, 5.355], [1.531, 6.219, 5.359], [-1.541, 6.206, 7.217], [-1.53, 0.883, 7.22], [0.005, 3.536, 7.238], [1.525, 6.224, 7.244], [3.064, 3.562, 7.243], [-6.144, 3.552, 7.247], [-3.073, 3.546, 7.257], [3.072, 5.351, 7.841], [-3.081, 5.345, 7.844], [-1.53, 7.97, 7.837], [-1.519, 2.647, 7.861], [-0.017, 5.308, 7.865], [-4.618, 2.665, 7.891], [1.536, 2.662, 7.901], [3.057, 5.388, 9.724], [-3.113, 5.329, 9.728], [-7.668, 2.658, 9.719], [-1.516, 2.61, 9.759], [-0.028, 5.312, 9.758], [-4.567, 2.69, 9.804], [1.556, 2.634, 9.819], [-3.005, 3.575, 10.312], [3.059, 3.635, 10.365], [1.483, 6.204, 10.395], [-1.484, 0.844, 10.401], [-6.17, 3.523, 10.444], [-1.546, 6.204, 10.468], [-0.004, 3.526, 10.496], [4.574, 4.424, 12.025], [-1.683, 4.305, 12.118], [1.543, 4.45, 12.138], [0.063, 7.166, 12.151], [0.024, 1.771, 12.422], [-3.091, 1.631, 12.732], [-4.527, 4.577, 12.909], [-1.705, 7.542, 14.503], [-0.125, 5.132, 14.788], [-2.118, 3.065, 15.0], [1.81, 3.126, 14.996], [3.125, 5.641, 15.313], [-5.077, 2.783, 15.232], [-3.174, 5.528, 16.078], [-0.078, 1.657, 16.427], [-0.258, 6.954, 17.822], [-5.186, 4.194, 17.873], [-1.025, 4.213, 17.692], [4.578, 5.142, 17.941], [1.835, 4.362, 17.901], [-3.155, 2.202, 17.956], [-0.008, 1.949, 19.315], [-3.086, 5.388, 19.468]]}, "structure_relaxed_in_r2scan": {"lattice_angstrom": [[6.152, 5.327, 0.0], [-7.689, 2.664, 0.0], [1.616, 1.173, 36.106]], "species": ["Hf", "Hf", "Hf", "Sn", "Sn", "Sn", "Hf", "Sn", "Sn", "Hf", "Hf", "Hf", "Hf", "Si", "Si", "Si", "Si", "Si", "Si", "Si", "C", "C", "C", "C", "C", "C", "C", "Si", "Si", "Si", "Si", "Si", "Si", "Si", "C", "C", "C", "C", "C", "C", "C", "Si", "Si", "Si", "Si", "Si", "Si", "Si", "C", "C", "C", "C", "C", "C", "C", "Si", "Si", "Si", "Si", "Si", "Si", "Si", "C", "C", "C", "C", "C", "C", "C", "Si", "Si", "Si", "Si", "Si", "Si", "Si", "C", "C", "C", "C", "C", "C", "C", "Si", "Si", "Si", "Si", "Si", "Si", "Si", "C", "C", "C", "C", "C", "C", "C", "Si", "Si", "Si", "Si", "Si", "Si", "Si", "C", "C", "C", "C", "C", "C", "C", "Si", "Si", "Si", "Si", "Si", "Si", "Si", "C", "C", "C", "C", "C", "C", "C", "Si", "Si", "Si", "Si", "Si", "Si", "Si", "C", "C", "C", "C", "C", "C", "C", "Hf", "Hf", "Hf", "Hf", "Hf", "Sn", "Sn", "Sn", "Hf", "Sn", "Sn", "Hf", "Hf", "Hf", "Hf", "Hf", "Sn", "Sn", "Sn", "Hf", "Hf", "Hf", "Hf"], "cartesian_positions_angstrom": [[-1.427, 4.011, -15.569], [1.792, 4.593, -15.345], [-0.364, 7.131, -15.252], [-3.068, 6.342, -15.265], [-3.662, 1.984, -15.157], [0.556, 2.001, -15.056], [-1.502, 0.822, -13.208], [-2.904, 3.537, -12.881], [2.971, 3.69, -12.809], [0.029, 3.554, -12.501], [-6.053, 3.551, -12.498], [1.52, 6.311, -12.498], [-1.637, 6.148, -12.474], [-0.041, 0.046, -10.45], [-0.002, 5.342, -10.416], [-1.566, 2.624, -10.426], [3.125, 5.32, -10.416], [1.563, 2.701, -10.367], [-4.612, 2.659, -10.338], [-3.086, 5.302, -10.357], [-1.542, 6.239, -9.793], [-0.014, 3.555, -9.808], [1.555, 6.2, -9.782], [-6.161, 3.57, -9.789], [-1.539, 0.891, -9.719], [3.09, 3.559, -9.711], [-3.076, 3.533, -9.72], [-1.541, 6.223, -7.89], [-0.006, 3.554, -7.89], [-6.155, 3.559, -7.879], [1.546, 6.208, -7.877], [-1.539, 0.886, -7.852], [3.082, 3.554, -7.846], [-3.077, 3.544, -7.852], [0.003, 7.106, -7.271], [0.0, 1.783, -7.255], [-1.535, 4.446, -7.26], [1.53, 4.438, -7.252], [4.622, 4.439, -7.236], [-4.618, 4.436, -7.243], [-3.078, 1.768, -7.235], [0.002, 1.78, -5.354], [1.534, 4.44, -5.353], [-4.616, 4.438, -5.35], [4.618, 4.439, -5.347], [-3.078, 1.772, -5.346], [-1.535, 4.442, -5.356], [0.0, 7.105, -5.36], [-6.153, 3.551, -4.724], [3.075, 3.553, -4.724], [-3.074, 3.552, -4.725], [-1.535, 6.216, -4.724], [-1.536, 0.889, -4.722], [-0.001, 3.552, -4.723], [1.535, 6.216, -4.723], [-6.152, 3.552, -2.832], [3.076, 3.552, -2.832], [-3.076, 3.552, -2.832], [-1.538, 6.215, -2.832], [-1.538, 0.888, -2.832], [0.0, 3.552, -2.832], [1.538, 6.215, -2.832], [-4.614, 2.664, -2.209], [-3.076, 5.327, -2.209], [-1.538, 2.664, -2.209], [0.0, 5.327, -2.209], [0.0, 0.0, -2.209], [1.538, 2.664, -2.209], [3.076, 5.327, -2.209], [-4.614, 2.664, -0.315], [-3.076, 5.327, -0.315], [-1.538, 2.664, -0.315], [0.0, 5.327, -0.315], [0.0, 0.0, -0.315], [1.538, 2.664, -0.315], [3.076, 5.327, -0.315], [-6.152, 3.552, 0.315], [3.076, 3.552, 0.315], [-3.076, 3.552, 0.315], [-1.538, 6.215, 0.315], [-1.538, 0.888, 0.315], [0.0, 3.552, 0.315], [1.538, 6.215, 0.315], [-6.152, 3.552, 2.203], [3.076, 3.552, 2.203], [-3.076, 3.552, 2.203], [-1.538, 6.215, 2.203], [-1.538, 0.888, 2.203], [0.0, 3.552, 2.203], [1.538, 6.215, 2.203], [0.0, 1.776, 2.826], [1.538, 4.44, 2.826], [-4.614, 4.44, 2.826], [4.614, 4.44, 2.826], [-3.076, 1.776, 2.826], [-1.538, 4.44, 2.826], [0.0, 7.103, 2.826], [0.003, 1.772, 4.72], [1.536, 4.439, 4.723], [-4.612, 4.439, 4.726], [4.611, 4.436, 4.72], [-3.078, 1.774, 4.725], [-1.538, 4.432, 4.722], [-0.001, 7.103, 4.72], [-6.148, 3.551, 5.356], [3.07, 3.552, 5.357], [-3.076, 3.548, 5.362], [-1.539, 6.208, 5.338], [-1.536, 0.884, 5.342], [0.003, 3.545, 5.351], [1.531, 6.215, 5.355], [-1.54, 6.2, 7.219], [-1.532, 0.882, 7.227], [0.003, 3.534, 7.241], [1.525, 6.221, 7.248], [3.066, 3.559, 7.252], [-6.144, 3.547, 7.25], [-3.074, 3.545, 7.262], [3.072, 5.35, 7.843], [-3.079, 5.341, 7.848], [-1.529, 7.964, 7.832], [-1.521, 2.646, 7.858], [-0.017, 5.304, 7.856], [-4.618, 2.662, 7.892], [1.534, 2.656, 7.893], [3.061, 5.375, 9.732], [-3.113, 5.316, 9.737], [-7.67, 2.646, 9.711], [-1.534, 2.619, 9.757], [-0.023, 5.3, 9.748], [-4.584, 2.676, 9.812], [1.554, 2.641, 9.812], [-3.029, 3.563, 10.326], [3.065, 3.622, 10.35], [1.479, 6.19, 10.382], [-1.477, 0.846, 10.379], [-6.177, 3.52, 10.443], [-1.541, 6.192, 10.442], [-0.007, 3.524, 10.475], [4.586, 4.448, 12.038], [-1.668, 4.332, 12.144], [1.541, 4.469, 12.159], [0.022, 7.101, 12.169], [0.043, 1.752, 12.322], [-3.052, 1.626, 12.87], [-4.554, 4.626, 12.839], [-1.748, 7.621, 14.534], [-0.14, 5.18, 14.802], [-2.157, 3.143, 15.137], [1.877, 3.237, 15.043], [3.103, 5.75, 15.534], [-5.105, 2.897, 15.166], [-3.133, 5.637, 16.222], [-0.04, 1.723, 16.458], [-0.24, 7.0, 17.702], [-5.172, 4.252, 17.947], [-0.972, 4.256, 17.772], [4.632, 5.248, 18.07], [1.874, 4.489, 18.063], [-3.152, 2.27, 18.136], [0.049, 2.034, 19.411], [-3.033, 5.439, 19.547]]}}], "notes_on_the_results": {"notes": ["the search could add or remove atoms at the chemical potentials given, as if from a reservoir, and the interface energy includes what that gained; had the two crystals been their only source, with pure elements left over, the same cells would give 1.65 J/m², or less if those elements reacted in turn"]}, "run_times": ["structure search with the learned potential PET-MAD (162 atoms): 632 s on 16 vCPUs (Intel Xeon).", "r²SCAN relaxation in our DFT code (162 atoms): 272 s on 16 vCPUs (AMD EPYC).", "r²SCAN single point in our DFT code (162 atoms): 658 s on 16 vCPUs (AMD EPYC)."]}